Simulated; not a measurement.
{"formula": "LaN", "space_group": "Fm-3m", "property": "a calculation that gave no result", "of": "the cohesive energy", "method": {"name": "diffusion Monte Carlo on cohesion, starting from the crystal as relaxed in r²SCAN", "program": "Quantum ESPRESSO 7.5", "in_general": "Fixed-node diffusion Monte Carlo on LDA's orbitals with ccECP pseudopotentials, extrapolated from two supercells and two time steps, without vibrations or spin–orbit coupling. In our tests this set-up missed twelve simple crystals' measurements without zero-point energy (Goldzak et al., 2022) by 0.05 eV per atom on average and 0.12 at most. r²SCAN's average was 0.06. This set-up missed some compounds of Ti or later groups' metals by up to 0.8. Quantum ESPRESSO gives the crystal's orbitals and size corrections, and QMCPACK its energy. The free atoms are QMCPACK's on PySCF's orbitals, or PySCF's alone for H, Li, Be, Na and Mg. Our own scripts extrapolate the energies."}, "notes": ["Its times may leave out other runs that it had begun."], "structure": {"cell": {"a": 5.305}, "sites": [["La", "4a", 0, 0, 0], ["N", "4b", 0.5, 0.5, 0.5]], "relaxed_in": "r²SCAN", "starting_structure": "a measured one from the Crystallography Open Database"}, "notes_on_the_results": {"notes": ["The calculation failed on LaN in Fm-3m. It has almost no gap in LDA, whose orbitals this tool takes, and the tool is set up only for a clear one."]}, "run_times": {"this_calculation": ["Quantum ESPRESSO, LDA ground states without and with the KZK finite-size correction (2 atoms, 288 k-points, 300 Ry cutoff): 75 s on 16 vCPUs (AMD EPYC)."]}}